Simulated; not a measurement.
{"formula": "Mg2Cu5Zn", "space_group": "P4/mmm", "property": "plasma frequency and Fermi velocity", "method": {"name": "r²SCAN", "program": "The DFT code and BoltzTraP2 26.3.1", "known_error": "In our tests on 28 metals, its plasma frequencies missed the measured ones by 13% in the median and were mostly too high, most of all in the magnets Fe and FeSn, at 1.7 and 2.6 times the measured."}, "notes": ["BoltzTraP2 interpolated the bands from 2992 irreducible k-points. The sums over the Fermi surface are at 300 K, without spin–orbit coupling. The plasma frequency is Drude's, unscreened. All electrons are taken to have one mean free path λ, which isn't calculated. Correlations that make electrons heavier are left out."], "values": {"plasma_frequency_eV": 8.42, "rms_fermi_velocity_1e5_m_per_s": 11.3, "resistivity_times_mean_free_path_1e-16_ohm_m2": 8.0, "lowest_plasma_frequency_eV": 8.26, "highest_plasma_frequency_eV": 8.5, "resistivity_times_mean_free_path_along_best_axis_1e-16_ohm_m2": 7.81, "resistivity_times_mean_free_path_along_worst_axis_1e-16_ohm_m2": 8.39}, "structure": {"cell": {"a": 4.196, "c": 6.015}, "sites": [["Mg", "1a", 0, 0, 0], ["Mg", "1d", 0.5, 0.5, 0.5], ["Cu", "1b", 0, 0, 0.5], ["Cu", "4i", 0, 0.5, 0.254], ["Zn", "1c", 0.5, 0.5, 0]], "relaxed_in": "r²SCAN", "starting_structure": "a calculated one from the Open Quantum Materials Database"}, "ground_state": {"method": "r²SCAN", "program": "dft", "energy_above_hull_meV_per_atom": 81, "magnetic_order": "none"}, "notes_on_the_results": {"notes": ["The plasma frequency is 8.50 eV in the ab plane and 8.26 along c, with a root mean square of 8.42. On their own k-mesh, these sums have 0.28 states per eV and atom at the Fermi level.", "The resistivity times λ is 7.81 × 10⁻¹⁶ Ω m² in the ab plane and 8.39 along c, with a harmonic mean of 8.00."]}, "run_times": {"this_property": ["r²SCAN single point with band energies, 2 runs (8 atoms, 400 k-points): 13 s (bands at 75 k-points) and 14 s (bands at 189 k-points) on 4 vCPUs (AMD EPYC).", "r²SCAN single point with band energies, 9 runs (8 atoms, 400 k-points): from 8 s (bands at 450 k-points) to 14 s (bands at 997 k-points) on 16 vCPUs (AMD EPYC), summing to 1.8 min.", "BoltzTraP2, band interpolation and Boltzmann transport, 5 runs (8 atoms, 6 bands): from 11 s (75 irreducible k-points) to 96 s (2,992 irreducible k-points) on 4 vCPUs (AMD EPYC), summing to 2.5 min.", "Together these used 40 vCPU-minutes."]}}